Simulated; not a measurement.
{"formula": "MnCoGe", "space_group": "P3m1", "property": "plasma frequency and Fermi velocity", "method": {"name": "r²SCAN", "program": "The DFT code and BoltzTraP2 26.3.1", "known_error": "In our tests on 28 metals, its plasma frequencies missed the measured ones by 13% in the median and were mostly too high, most of all in the magnets Fe and FeSn, at 1.7 and 2.6 times the measured."}, "notes": ["BoltzTraP2 interpolated the bands from 162 irreducible k-points. The sums over the Fermi surface are at 300 K, without spin–orbit coupling. The plasma frequency is Drude's, unscreened. All electrons are taken to have one mean free path λ, which isn't calculated. Correlations that make electrons heavier are left out.", "These are the figures of the magnetic order that is given, and can change much with that order.", "The remaining notes are on the crystal's structure and ground state.", "r²SCAN puts the magnetic metals Cr, Fe and Co too low in energy beside many of their compounds, so one that has been made can seem unstable, most of all where that element is among its competing phases.", "r²SCAN can give a metal moments that are too large, or that the real one lacks, and can choose the wrong order.", "r²SCAN's large moments on Mn made several metals' volumes over 5% too large in our tests."], "caution": "The crystal's structure or ground state is in some doubt; see the notes after the results.", "values": {"plasma_frequency_eV": 3.54, "rms_fermi_velocity_1e5_m_per_s": 4.35, "resistivity_times_mean_free_path_1e-16_ohm_m2": 19.6, "lowest_plasma_frequency_eV": 1.14, "highest_plasma_frequency_eV": 4.26, "resistivity_times_mean_free_path_along_best_axis_1e-16_ohm_m2": 13.8, "resistivity_times_mean_free_path_along_worst_axis_1e-16_ohm_m2": 121}, "structure": {"cell": {"a": 4.05, "c": 5.414}, "sites": [["Mn", "1a", 0, 0, 0], ["Mn", "1a", 0, 0, 0.4982], ["Co", "1b", "1/3", "2/3", 0.2178], ["Co", "1c", "2/3", "1/3", 0.7159], ["Ge", "1b", "1/3", "2/3", 0.7556], ["Ge", "1c", "2/3", "1/3", 0.26]], "relaxed_in": "r²SCAN", "starting_structure": "a calculated one from the Materials Project"}, "ground_state": {"method": "r²SCAN", "program": "dft", "energy_above_hull_meV_per_atom": 66, "magnetic_order": "antiferromagnetic", "kind_of_order_is_decided_in_this_method": false}, "notes_on_the_results": {"notes": ["The plasma frequency is 4.26 eV in the ab plane and 1.14 along c, with a root mean square of 3.54.", "The resistivity times λ is 13.8 × 10⁻¹⁶ Ω m² in the ab plane and 121 along c, with a harmonic mean of 19.6.", "The remaining notes are on the crystal's structure and ground state.", "The crystal's structure is within 0.1 Å of space group P6_3mc.", "The crystal's relaxation began in space group P6_3/mmc with 6 atoms in the primitive cell, and didn't keep that symmetry.", "The crystal lies 66 meV per atom above another structure of this formula, one built by analogy with a form of MnRhGe, in space group Ima2.", "Another structure of this formula, one from the Materials Project in space group Pnma, lies 45 meV per atom below the crystal.", "The magnetic order is undecided, since the lowest states are too close to rank with confidence.", "Against the structure on which the magnetic orders were first compared, the lowest one's relaxation strains the crystal by up to 1.4% and shifts atoms by up to 0.14 Å."]}, "run_times": {"this_property": ["r²SCAN single point with band energies, 3 runs (12 atoms, 720 k-points, spin-polarised): from 53 s (bands at 69 k-points) to 83 s (bands at 320 k-points) on 16 vCPUs (AMD EPYC), summing to 3.2 min.", "BoltzTraP2, band interpolation and Boltzmann transport, 2 runs (12 atoms, 16 bands): 6 s (69 irreducible k-points) and 7 s (162 irreducible k-points) on 4 vCPUs (AMD EPYC).", "Together these used 52 vCPU-minutes."]}}